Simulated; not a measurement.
{"formula": "SrBi3O4I3", "space_group": "I4mm", "property": "Bader charges", "method": {"name": "r²SCAN+rVV10, with Bader's analysis of the density", "program": "our DFT code", "known_error": "In our tests on over 100 crystals, our DFT code's and VASP's mean charges of an element differed by 0.01 e in the median, and by about 0.3 e at most, in perchlorates, where our DFT code's match a calculation with all the electrons."}, "notes": ["Sites are numbered by element in the order of the structure's list, and are given only where an element's atoms differ by 0.05 e or more.", "A Bader charge is not an oxidation state: in a salt it's usually smaller, and in an alloy it also counts how the atoms share the space.", "Our own script averages the atoms' charges, and gives any maximum of the density on a bond between two like atoms of a non-metal or metalloid to those atoms.", "The values leave out spin–orbit coupling.", "The remaining notes are on the crystal's structure and ground state.", "The ground state's two gaps alone don't show whether spin–orbit coupling has inverted the bands.", "With spin–orbit coupling a gap in r²SCAN+rVV10 is usually too narrow, unless the bands are inverted, so it needn't be nearer the real one than the gap without."], "caution": "The crystal's structure or ground state is in some doubt; see the notes after the results.", "values": {"mean_charges_e": {"Sr": 1.57, "Bi": 1.78, "O": -1.27, "I": -0.61}, "charges_of_unlike_sites_e": {"Bi1": 1.8, "Bi2": 1.79, "Bi3": 1.74, "O1": -1.24, "O2": -1.3, "I1": -0.47, "I2": -0.76, "I3": -0.6}, "mean_basin_volumes_Å3": {"Sr": 17.1, "Bi": 20.5, "O": 13.6, "I": 41.5}}, "structure": {"cell": {"a": 4.02, "c": 31.905}, "sites": [["Sr", "2a", 0, 0, 0], ["Bi", "2a", 0, 0, 0.2799], ["Bi", "2a", 0, 0, 0.4253], ["Bi", "2a", 0, 0, 0.7042], ["O", "4b", 0, 0.5, 0.244], ["O", "4b", 0, 0.5, 0.4543], ["I", "2a", 0, 0, 0.1504], ["I", "2a", 0, 0, 0.5583], ["I", "2a", 0, 0, 0.8409]], "relaxed_in": "r²SCAN+rVV10", "starting_structure": "a calculated one from the Materials Project"}, "ground_state": {"method": "r²SCAN+rVV10", "program": "our DFT code", "energy_above_hull_meV_per_atom": 49, "magnetic_order": "none"}, "notes_on_the_results": {"notes": ["The remaining notes are on the crystal's structure and ground state.", "In r²SCAN+rVV10, a gap as narrow as this crystal's is often half the real one, or less."]}, "run_times": {"this_property": ["Our DFT code, r²SCAN+rVV10 single point with Bader charges (11 atoms, 243 k-points): 44 s on 4 vCPUs (Intel Xeon)."]}}